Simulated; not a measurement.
{"formula": "LiVN2", "space_group": "Pna2_1", "property": "electric field gradients and quadrupole couplings", "method": {"name": "r²SCAN", "program": "dft", "known_error": "In our tests on 74 crystals, 83 quadrupole couplings of various elements lay typically 10% from the measured ones, and within 25% four times in five, though small ones can be far off."}, "notes": ["The gradients are for atoms at rest. Vzz is the tensor's principal value of largest size. A coupling is the size of eQVzz/h, for the isotope's tabulated quadrupole moment Q (Stone, IAEA, INDC(NDS)-0833, 2021). A site's number counts its element's sites in the structure's order.", "The remaining notes are on the crystal's structure and ground state.", "The gap in r²SCAN is typically 20 to 30% too narrow, by our tests."], "caution": "Some of these results are doubtful; see the notes after them.", "structure": {"cell": {"a": 5.417, "b": 6.589, "c": 5.018}, "sites": [["Li", "4a", 0.0819, 0.123, 0], ["V", "4a", 0.0744, 0.6254, 0.0134], ["N", "4a", 0.0543, 0.5997, 0.3677], ["N", "4a", 0.1047, 0.154, 0.4246]], "relaxed_in": "r²SCAN", "starting_structure": "a calculated one from the Materials Project"}, "values": {"sites": {"Li": {"Vzz_1e21_V_per_m2": -0.05, "asymmetry": 0.63, "isotope": "7Li", "quadrupole_coupling_size_MHz": 0.049, "highest_NQR_line_MHz": 0.026}, "V": {"Vzz_1e21_V_per_m2": -1.85, "asymmetry": 0.85, "Vzz_axis": "at 90° to its shortest bond (to N)", "isotope": "51V", "quadrupole_coupling_size_MHz": 2.33, "highest_NQR_line_MHz": 0.46}, "N1": {"Vzz_1e21_V_per_m2": -0.51, "asymmetry": 0.37, "isotope": "14N", "quadrupole_coupling_size_MHz": 0.252, "highest_NQR_line_MHz": 0.212}, "N2": {"Vzz_1e21_V_per_m2": -0.61, "asymmetry": 0.99, "isotope": "14N", "quadrupole_coupling_size_MHz": 0.303, "highest_NQR_line_MHz": 0.303}}}, "ground_state": {"method": "r²SCAN", "program": "dft", "energy_above_hull_meV_per_atom": 0, "magnetic_order": "none"}, "notes_on_the_results": {"notes": ["By Löwdin's projections, V's d orbitals hold 3.47 electrons, and dxy + dx²−y² − (dxz + dyz)/2 − dz² is −0.06, with z along the axis of Vzz. These counts move charge from anions to cations, so they compare only between sites with like neighbours, and to about 0.03 electron. A positive imbalance makes Vzz more positive, but uneven p orbitals, which aren't counted, often outweigh it.", "Where the asymmetry is near 1, Vzz's sign and axis say little."]}, "run_times": {"this_property": ["r²SCAN single point with electric field gradients (16 atoms, 200 k-points): 14 s on 4 vCPUs (AMD EPYC).", "r²SCAN single point (16 atoms, 200 k-points): 18 s on 4 vCPUs (AMD EPYC).", "Together these used 2.1 vCPU-minutes."]}}